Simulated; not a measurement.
{"material": "amorphous Sb₄₉Se₅₁", "family": "selector and phase-change alloys", "design": {"base": "Se", "second": "Sb", "second_percent": 49, "third": null, "third_percent": 0, "fourth": null, "fourth_percent": 0}, "nominal_atomic_percent": {"Sb": 49.0, "Se": 51.0}, "method": "One cell of this glass, which learned potentials quenched from the melt and DFT then relaxed. One cell's values scatter about the glass's. The melts were cooled under a load, which was chosen to bring six trial glasses near their measured densities. So fast a quench leaves more disorder than a real glass has, and the composition may really crystallise or unmix. VASP then calculated the cells in r²SCAN+rVV10 at one k-point, without spin. A cell counts as relaxed if no force is over 0.15 eV/Å. A learned potential proposes how the ions follow a strain or a field, and directions in which it slides are pinned. That can leave one cell's modulus a fifth too high. The moduli are Voigt's averages, an upper bound. Neighbours are counted within 0.4 Å of the sum of their covalent radii but not across four-membered rings, and their means are over the atoms. The mean bond length averages each kind of bond's median. The formation energy is from the elements' crystals and molecules, whose runs had their own cutoff and k-meshes, with no correction. The electrons' responses are plain r²SCAN's. The spectrum is of independent electrons on a finer mesh, with the empty bands raised by HSE06's shift. Tauc's line is fitted where α is 100,000 to 400,000 per cm. The index is at 1550 nm, from that spectrum alone. The index leaves out the defects' absorption, below the Tauc gap or under 0.25 eV in r²SCAN. A nearly gapless cell's index can be a fifth from the others'.", "check_against_measurements": {"summary": "Against measurements on chalcogenide films and glasses, this method's mean error, and its root-mean-square error in a change, were: density 3% low and 4% (32 cases, and 1 with no value); Young's modulus 14% low and 20% (32 cases); index 7% high and 11% (18 cases); dielectric constant κ 4% high and 24% (8 cases, and 2 with no value); Tauc gap 22% low and 29% (27 cases). Over amorphous materials of all sorts, they were 1% high and 2% for 50 bond lengths, and 1% high and 13% for 53 coordination numbers. Between like materials the Tauc gap did no better than predicting no change. There were too few cases to judge dielectric constant κ. No formation energy or thermal conductivity was compared.", "properties": {"density": {"bar": "met", "least_change_taken_as_resolved": "10%"}, "Young's modulus": {"bar": "missed, with an error in a change of 20%, against a bar of 13% and 44% for predicting no change", "least_change_taken_as_resolved": "22%"}, "refractive index": {"bar": "missed, with an error in a change of 11%, against a bar of 3.5% and 22% for predicting no change", "least_change_taken_as_resolved": "13%"}, "mean bond length": {"bar": "missed, with an error in a change of 2.7% among films, against a bar of 2% and 22% for predicting no change", "least_change_taken_as_resolved": "4%"}, "mean coordination number": {"bar": "missed, with an error in a change of 13% (15% among films), against a bar of 10% and 69% for predicting no change", "least_change_taken_as_resolved": "17%"}}, "failed": {"Tauc gap, between like materials": "an error in a change of 29%, against a bar of 9% and 24% for predicting no change"}}, "atoms_in_the_cell": {"Sb": 48, "Se": 50}, "density_g_per_cm3": 5.38, "youngs_modulus_gpa": 22.16, "mean_coordination": 2.673, "mean_bond_length_angstrom": 2.695, "formation_energy_ev_per_atom": -0.13, "static_dielectric_constant": 28.353, "refractive_index": 3.898, "tauc_gap_ev": 0.881, "bulk_modulus_gpa": 16.45, "shear_modulus_gpa": 8.687, "electronic_dielectric_constant": 13.509, "hse06_gap_between_levels_at_gamma_ev": 0.978, "failures": [], "structure_from_the_learned_potential": {"cubic_cell_side_angstrom": 14.311, "positions_angstrom": {"Sb": [[13.214, 11.16, 14.154], [12.291, 5.53, 2.454], [0.963, 0.238, 6.049], [7.033, 1.554, 3.941], [13.578, 5.109, 12.438], [8.839, 4.643, 10.02], [13.037, 9.139, 8.389], [6.59, 13.224, 5.093], [4.879, 8.0, 2.612], [13.039, 0.719, 9.754], [4.155, 1.856, 3.524], [2.431, 8.327, 11.514], [6.021, 5.533, 11.562], [10.283, 0.607, 3.943], [2.204, 0.598, 0.343], [3.851, 7.274, 6.057], [8.437, 11.21, 8.181], [5.496, 13.504, 0.719], [10.273, 3.809, 5.482], [9.687, 8.449, 1.82], [13.239, 13.833, 2.015], [8.909, 8.622, 12.47], [14.047, 13.472, 12.017], [8.687, 12.54, 3.22], [6.856, 4.371, 1.957], [4.103, 12.678, 10.877], [13.719, 5.611, 5.995], [6.609, 1.218, 8.872], [11.596, 10.009, 3.319], [6.098, 8.116, 12.909], [2.308, 11.027, 2.069], [3.042, 1.493, 7.713], [9.052, 2.817, 13.593], [1.533, 6.386, 9.453], [1.993, 5.664, 2.621], [12.603, 9.003, 12.243], [1.891, 11.357, 5.554], [3.07, 10.566, 8.069], [3.424, 6.021, 12.937], [4.373, 3.412, 5.956], [13.426, 11.17, 6.349], [10.476, 13.765, 10.045], [7.888, 8.305, 5.223], [8.588, 11.535, 12.637], [11.599, 4.233, 8.958], [6.302, 7.275, 9.227], [13.475, 2.259, 7.312], [3.99, 1.996, 11.972]], "Se": [[12.783, 3.449, 4.663], [9.341, 6.699, 3.743], [1.198, 0.626, 2.745], [6.739, 6.836, 1.07], [14.07, 10.312, 10.453], [4.727, 12.648, 3.012], [3.939, 5.941, 8.34], [2.367, 12.455, 13.89], [3.758, 9.362, 0.668], [6.715, 9.707, 3.376], [11.622, 7.251, 0.541], [0.084, 4.433, 1.323], [5.08, 9.444, 6.875], [4.884, 3.151, 9.839], [1.332, 3.371, 8.328], [10.38, 2.105, 7.368], [0.023, 9.709, 1.614], [6.474, 3.218, 13.95], [0.297, 7.553, 13.173], [12.494, 13.69, 4.566], [7.275, 11.992, 10.418], [10.929, 5.994, 6.823], [2.325, 0.352, 10.724], [0.935, 8.019, 7.443], [8.497, 13.65, 7.218], [12.171, 2.678, 11.224], [9.448, 3.972, 1.589], [2.37, 9.232, 4.131], [0.235, 12.91, 7.999], [10.924, 11.487, 1.153], [9.682, 5.091, 12.434], [4.546, 12.752, 8.273], [3.807, 3.896, 1.807], [13.585, 7.244, 3.967], [8.871, 8.117, 9.96], [6.902, 2.824, 6.787], [1.716, 4.298, 11.825], [11.403, 1.315, 1.683], [14.131, 1.129, 13.69], [12.847, 6.345, 10.247], [6.501, 11.207, 14.159], [5.813, 0.107, 11.832], [10.832, 11.302, 9.179], [8.52, 2.077, 10.48], [1.79, 4.596, 4.944], [7.706, 0.358, 1.539], [9.753, 10.701, 5.06], [6.086, 6.214, 5.187], [11.411, 13.374, 12.465], [5.089, 9.131, 10.551]]}}, "structure_relaxed_by_dft": {"cubic_cell_side_angstrom": 14.459, "positions_angstrom": {"Sb": [[13.436, 11.251, 14.383], [12.485, 5.693, 2.522], [0.405, 0.094, 5.962], [7.246, 1.508, 3.76], [13.704, 5.217, 12.673], [8.855, 4.539, 9.804], [13.278, 9.127, 8.601], [6.71, 13.382, 4.962], [5.015, 8.162, 2.705], [13.11, 0.777, 9.973], [4.281, 1.818, 3.503], [2.449, 8.321, 11.735], [6.036, 5.619, 11.791], [10.533, 0.67, 4.167], [2.222, 0.696, 0.294], [3.969, 7.379, 6.208], [8.598, 11.205, 8.393], [5.649, 13.694, 0.685], [10.485, 4.096, 5.568], [9.614, 8.534, 1.792], [13.429, 14.116, 1.852], [8.908, 8.817, 12.497], [14.072, 13.515, 12.169], [9.0, 12.701, 3.303], [7.074, 4.562, 2.008], [3.928, 12.866, 10.994], [14.064, 5.682, 6.092], [6.95, 0.787, 8.615], [11.592, 9.954, 3.32], [6.053, 8.306, 12.933], [2.407, 11.186, 2.164], [3.093, 1.712, 7.802], [8.945, 2.895, 13.622], [1.557, 6.363, 9.676], [2.045, 5.719, 2.685], [12.81, 9.109, 12.46], [1.892, 11.435, 5.653], [3.097, 10.69, 8.164], [3.443, 6.0, 13.161], [4.621, 3.406, 5.938], [13.592, 11.034, 6.435], [10.569, 13.875, 10.246], [8.043, 8.253, 5.325], [8.581, 11.745, 12.652], [11.704, 4.32, 9.112], [6.353, 7.253, 9.348], [13.457, 2.25, 7.393], [4.022, 2.042, 11.878]], "Se": [[13.026, 3.548, 4.823], [9.341, 6.679, 3.654], [1.213, 0.777, 2.701], [6.64, 6.936, 0.972], [14.284, 10.396, 10.663], [5.011, 12.68, 3.023], [3.966, 5.979, 8.459], [2.492, 12.679, 14.126], [3.875, 9.499, 0.78], [6.935, 9.787, 3.519], [11.77, 7.451, 0.677], [0.079, 4.534, 1.363], [5.157, 9.581, 7.008], [4.724, 2.873, 9.507], [1.198, 3.433, 8.246], [10.379, 2.385, 7.47], [0.136, 9.904, 1.754], [6.427, 3.254, 14.267], [0.305, 7.609, 13.431], [12.737, 13.61, 4.608], [7.222, 12.052, 10.432], [11.145, 6.217, 6.92], [2.205, 0.44, 10.885], [1.054, 8.076, 7.698], [8.825, 13.769, 7.366], [12.119, 2.742, 11.349], [9.587, 4.229, 1.307], [2.47, 9.375, 4.232], [14.398, 12.985, 8.007], [11.098, 11.532, 1.209], [9.397, 5.143, 12.294], [4.437, 12.951, 8.398], [3.886, 3.915, 1.921], [13.92, 7.313, 4.039], [8.813, 8.483, 9.957], [7.069, 2.578, 6.66], [1.675, 4.285, 12.13], [11.566, 1.455, 1.886], [14.202, 1.052, 13.877], [13.04, 6.442, 10.446], [6.528, 11.384, 14.194], [5.746, 0.056, 11.896], [10.974, 11.411, 9.424], [8.408, 2.054, 10.472], [1.932, 4.668, 5.034], [7.936, 0.274, 1.425], [10.022, 10.967, 5.151], [6.226, 6.29, 5.39], [11.494, 13.405, 12.686], [4.997, 9.137, 10.584]]}}, "run_times": ["melt and quench on a learned NEP in LAMMPS, and an anneal on PET-MAD-S 1.6, 6 runs (98 to 102 atoms): 816 to 1,437 s each on 4 vCPUs (AMD EPYC, Intel Xeon).", "r²SCAN+rVV10 relaxation in VASP, 5 runs (98 to 102 atoms): 618 to 939 s each on 16 vCPUs (AMD EPYC, Intel Xeon).", "r²SCAN response to a field in VASP, with no result: 8,096 s on 16 vCPUs (AMD EPYC).", "r²SCAN+rVV10 elastic constants in VASP, 5 runs (98 to 102 atoms): 664 to 1,515 s each on 16 vCPUs (AMD EPYC, Intel Xeon).", "HSE06 levels in VASP, 3 runs (98 to 102 atoms): 207 to 271 s each on 16 vCPUs (AMD EPYC, Intel Xeon).", "r²SCAN optical spectrum in VASP, 3 runs (98 to 102 atoms): 492 to 511 s each on 16 vCPUs (AMD EPYC, Intel Xeon).", "r²SCAN response to a field in VASP, 2 runs (98 to 102 atoms): 1,312 to 2,445 s each on 16 vCPUs (AMD EPYC, Intel Xeon).", "r²SCAN+rVV10 force constants in VASP, 2 runs (98 to 102 atoms): 411 to 1,141 s each on 16 vCPUs (AMD EPYC, Intel Xeon)."]}